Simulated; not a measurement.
{"material": "amorphous SiO₂/largely crystalline HfO₂ with an oxide layer of 75% Sm and 25% Zr", "family": "dipole layers between amorphous silica and largely crystalline hafnia", "design": {"dopant": "Zr", "codopant": "Sm", "share": 75}, "added_cations_1e14_per_cm2": {"Sm": 5.44, "Zr": 1.81}, "method": "Learned potentials made this structure. NEP89 quenched the two films, and PET-MAD relaxed them, and then, with every mass set to 25 u, melted the middle of the stack at 5000 K, held it at 3200 K for 4.5 ps, cooled it to 1400 K in 9 ps and then to 100 K, and relaxed it. r²SCAN in our DFT code at 500 eV (PAW, Γ point, dipole correction) then relaxed it for up to 12 steps, towards 0.12 eV/Å. Atoms tagged 0 stayed where the potentials put them, and those tagged 2 moved as one body. The undoped stacks' and crystalline oxides' values were calculated beforehand in our DFT code, with the same PAW files. A threshold shift is the vacuum step of a blank, which is the same stack with a layer of HfO₂, less this stack's. The learned potential is poor for open 4f shells, so it melted Y in place of Sm, and only the DFT relaxation tells the two apart. There Sm is trivalent, with its 4f electrons held in the core, so their levels are left out of the gap.", "check_against_measurements": "This method missed its check: for six elements, differences between mean shifts were 0.32 V off, where 0.25 was allowed and predicting no change gives 0.44. That supports a large change's direction, and not its size. The other quantities are unchecked. No measured shift was compared for Sm. No measured shift was compared for Zr.", "limits": "There is no silicon channel, gate metal or fixed charge, and the layer was put at the interface by hand. The potentials have no explicit long-range electrostatics. PET-MAD's energies favour large dipoles more than r²SCAN's do, so it probably exaggerates differences between layers. The slab's free faces can set its gap. The melt's height is fixed by an assumed volume for each oxide, which the added thickness mostly repeats.", "note": "This is one small glass. Its step scatters from glass to glass by 0.6 to 1.2 V, depending on the layer, so only the mean of many is a prediction. A state's shares are as our DFT code divides it among the atoms, and another division would give other shares.", "caution": "Some of these results are doubtful; see the notes after them.", "zero_of_the_shifts": "The blank only adds HfO₂ to HfO₂, which should shift nothing, yet its vacuum step lies 0.26 ± 0.05 V from that of the stack with no layer, for an unknown cause. So the zero of these shifts is unsure by about that much, and those from the blank were mostly more negative than the measured ones.", "threshold_shift_of_all_cells_V": {"mean": -0.406, "standard_error": 0.067, "cells": 128, "mean_from_the_stack_with_no_layer": -0.142}, "r2SCAN": {"vacuum_step_hafnia_less_silica_eV": -1.818, "slab_gap_eV": 4.264, "highest_filled_state_shares": {"Si": 0.02, "O": 0.94, "Hf": 0.0, "Sm": 0.03, "Zr": 0.0}, "lowest_empty_state_shares": {"Si": 0.0, "O": 0.39, "Hf": 0.61, "Sm": 0.0, "Zr": 0.0}, "threshold_shift_V": -0.203, "largest_force_left_eV_per_angstrom": 0.425, "dopants": {"Sm": {"effective_coordination_number": 5.67, "oxygen_bond_angstrom": 2.347, "share_of_its_oxygens_on_Si": 0.46, "share_of_its_oxygens_on_Hf": 0.46}, "Zr": {"effective_coordination_number": 6.44, "oxygen_bond_angstrom": 2.15, "share_of_its_oxygens_on_Si": 0.09, "share_of_its_oxygens_on_Hf": 0.73}}, "Si_O_Si_bridges": 42, "oxygens_on_one_Si": 12, "O_O_bonds": 0}, "structure_from_the_learned_potentials": {"cell_angstrom": [10.5, 10.5, 29.0], "elements": "Si O O Si O O Si O O O O O O O O O O O Si Si O Si O O O O Si Si O O Si O O Si Si O Si O Si Si O O O O Si Si O O O O O O O Si Si O O O Si Si Si O O Si O O O Si O O O Si O Hf Hf O Hf O O O Hf O O Hf O O O O O O Hf Hf Hf O O O O Hf O Hf Hf O O Hf Hf O O Hf O Hf Hf O Hf O Hf O Hf O O O O O Hf O O Hf O O O Hf O O O O O O O O O O O Hf O Hf Sm O Sm O Sm O O O O Sm Zr O O O Sm Zr Sm O O O O", "tags": "110110010111001001101111011001000100010100000111100100100011011010001010111222122112212221121211222211121221122221121111221122121121211221221112111111111111111111111", "positions_angstrom": [[5.266, 9.416, 10.825], [3.32, 6.54, 9.779], [6.627, 9.704, 5.271], [10.451, 4.513, 11.122], [5.866, 1.66, 13.982], [6.718, 4.893, 7.465], [4.509, 2.993, 8.178], [5.887, 2.919, 9.018], [7.6, 8.615, 7.563], [0.724, 3.974, 12.455], [5.724, 0.119, 11.826], [4.118, 9.913, 9.783], [5.556, 5.339, 5.128], [1.045, 4.351, 5.789], [5.206, 5.528, 18.32], [8.348, 3.036, 8.128], [1.243, 9.675, 5.402], [7.483, 4.64, 10.069], [2.176, 3.291, 12.045], [0.204, 8.68, 6.178], [4.514, 8.362, 11.772], [5.293, 0.314, 13.389], [3.466, 1.668, 15.834], [1.106, 9.141, 10.488], [4.457, 6.346, 7.247], [9.31, 5.578, 11.615], [2.449, 5.869, 10.981], [7.862, 9.688, 6.348], [9.864, 2.401, 6.091], [1.053, 5.364, 10.289], [4.021, 10.445, 8.288], [7.293, 3.114, 5.68], [2.915, 6.08, 5.155], [0.692, 2.322, 9.546], [3.371, 5.82, 8.31], [4.822, 3.277, 6.599], [7.117, 3.914, 8.709], [7.96, 7.855, 14.194], [1.555, 5.878, 6.044], [7.916, 6.022, 10.753], [3.652, 4.265, 8.728], [3.831, 10.454, 5.167], [1.917, 5.953, 7.625], [3.85, 1.557, 8.377], [6.113, 4.17, 6.126], [2.732, 1.415, 14.425], [8.304, 7.037, 9.562], [9.848, 2.075, 18.205], [1.248, 0.864, 14.556], [1.891, 1.73, 6.02], [5.171, 9.845, 7.306], [1.894, 2.368, 10.716], [8.015, 0.734, 6.837], [0.844, 2.901, 6.525], [10.408, 5.87, 16.391], [9.223, 9.119, 5.67], [2.683, 10.059, 7.452], [0.941, 3.118, 8.138], [0.179, 9.664, 9.288], [7.878, 8.556, 9.161], [2.395, 0.167, 5.965], [3.161, 4.538, 11.652], [7.38, 1.815, 17.765], [8.362, 2.306, 6.657], [0.366, 0.805, 9.159], [4.749, 7.971, 5.249], [0.517, 7.113, 5.787], [4.431, 6.442, 5.633], [9.077, 9.523, 9.625], [0.293, 8.938, 7.786], [10.006, 3.21, 10.28], [5.069, 9.499, 5.707], [2.549, 9.719, 16.649], [6.279, 1.988, 19.695], [8.736, 0.252, 18.263], [3.668, 9.126, 22.053], [4.785, 7.378, 22.342], [6.15, 0.375, 23.814], [7.574, 3.554, 19.766], [3.666, 5.631, 22.053], [4.783, 0.376, 22.339], [10.161, 7.402, 20.246], [3.619, 6.918, 16.704], [7.449, 9.12, 23.442], [3.668, 2.128, 22.051], [2.766, 5.266, 19.373], [8.918, 5.624, 22.053], [6.194, 2.12, 21.855], [8.593, 0.37, 23.864], [10.409, 9.54, 17.974], [0.835, 5.823, 19.713], [2.2, 9.125, 23.446], [3.747, 3.849, 18.375], [3.344, 3.878, 23.865], [9.555, 4.521, 16.387], [6.842, 4.014, 16.458], [8.593, 3.869, 23.863], [4.783, 3.879, 22.339], [8.598, 7.372, 23.87], [7.445, 2.12, 23.44], [6.069, 9.252, 19.658], [2.094, 6.751, 12.292], [2.28, 2.494, 18.414], [2.197, 2.127, 23.441], [5.544, 5.504, 16.235], [0.901, 3.877, 23.815], [8.92, 9.12, 22.053], [3.771, 7.063, 18.713], [6.954, 6.591, 11.831], [10.037, 7.372, 22.345], [10.033, 3.872, 22.34], [0.948, 9.115, 21.862], [7.448, 5.621, 23.442], [10.094, 0.354, 20.209], [0.794, 9.152, 19.702], [3.349, 7.379, 23.872], [0.752, 2.021, 19.632], [7.974, 5.629, 18.475], [4.918, 0.391, 20.162], [4.865, 2.165, 18.203], [6.196, 9.118, 21.858], [6.156, 7.372, 23.816], [7.901, 8.409, 16.155], [0.07, 3.936, 20.117], [6.151, 3.875, 23.813], [2.197, 5.627, 23.445], [6.066, 7.523, 16.132], [0.944, 2.12, 21.857], [5.038, 3.814, 20.188], [8.408, 3.708, 17.786], [6.195, 5.622, 21.857], [3.464, 8.019, 14.28], [0.946, 5.621, 21.859], [0.551, 8.678, 13.785], [7.444, 0.324, 19.882], [3.344, 0.378, 23.864], [8.917, 2.119, 22.049], [5.195, 0.002, 16.781], [0.906, 7.371, 23.82], [0.902, 0.377, 23.815], [0.722, 5.98, 17.752], [6.568, 5.349, 19.799], [7.466, 8.943, 18.195], [10.034, 0.371, 22.34], [5.858, 7.482, 13.382], [4.383, 8.969, 18.455], [2.287, 8.967, 12.375], [9.568, 7.286, 16.151], [5.758, 2.022, 16.058], [2.127, 7.652, 19.625], [2.778, 2.727, 13.42], [3.588, 0.303, 13.465], [2.08, 0.214, 19.445], [9.839, 7.016, 13.617], [3.465, 0.544, 17.926], [0.774, 5.895, 15.001], [3.951, 4.276, 16.432], [5.062, 5.65, 14.32], [2.892, 5.963, 14.452], [4.319, 8.828, 15.966], [0.492, 9.763, 15.715], [8.727, 10.215, 16.168], [5.367, 7.299, 20.158], [6.53, 8.932, 9.965], [5.681, 9.526, 14.32]]}, "structure_after_r2SCAN": {"cell_angstrom": [10.5, 10.5, 29.0], "elements": "Si O O Si O O Si O O O O O O O O O O O Si Si O Si O O O O Si Si O O Si O O Si Si O Si O Si Si O O O O Si Si O O O O O O O Si Si O O O Si Si Si O O Si O O O Si O O O Si O Hf Hf O Hf O O O Hf O O Hf O O O O O O Hf Hf Hf O O O O Hf O Hf Hf O O Hf Hf O O Hf O Hf Hf O Hf O Hf O Hf O O O O O Hf O O Hf O O O Hf O O O O O O O O O O O Hf O Hf Sm O Sm O Sm O O O O Sm Zr O O O Sm Zr Sm O O O O", "tags": "110110010111001001101111011001000100010100000111100100100011011010001010111222122112212221121211222211121221122221121111221122121121211221221112111111111111111111111", "positions_angstrom": [[5.254, 9.212, 10.75], [3.306, 6.584, 9.743], [6.627, 9.704, 5.271], [10.515, 4.429, 11.064], [6.117, 1.59, 13.694], [6.718, 4.893, 7.465], [4.509, 2.993, 8.178], [5.893, 2.907, 9.006], [7.6, 8.615, 7.563], [0.812, 3.931, 12.394], [5.992, -0.302, 11.813], [4.175, 9.933, 9.785], [5.556, 5.339, 5.128], [1.045, 4.351, 5.789], [4.932, 5.299, 18.087], [8.348, 3.036, 8.128], [1.243, 9.675, 5.402], [7.359, 4.697, 10.082], [2.271, 3.311, 11.935], [0.204, 8.68, 6.178], [4.401, 8.219, 11.667], [5.409, 0.272, 13.205], [3.649, 1.385, 15.476], [1.014, 9.108, 10.464], [4.457, 6.346, 7.247], [9.366, 5.448, 11.53], [2.402, 5.926, 10.921], [7.862, 9.688, 6.348], [9.864, 2.401, 6.091], [1.077, 5.293, 10.199], [4.021, 10.445, 8.288], [7.293, 3.114, 5.68], [2.915, 6.08, 5.155], [0.723, 2.279, 9.514], [3.371, 5.82, 8.31], [4.822, 3.277, 6.599], [7.117, 3.914, 8.709], [7.804, 8.219, 14.204], [1.555, 5.878, 6.044], [8.016, 6.009, 10.734], [3.652, 4.265, 8.728], [3.831, 10.454, 5.167], [1.917, 5.953, 7.625], [3.85, 1.557, 8.377], [6.113, 4.17, 6.126], [2.91, 1.326, 14.07], [8.432, 6.986, 9.517], [9.71, 1.716, 17.957], [1.466, 0.629, 14.018], [1.891, 1.73, 6.02], [5.171, 9.845, 7.306], [1.975, 2.361, 10.63], [8.015, 0.734, 6.837], [0.844, 2.901, 6.525], [10.131, 5.548, 16.194], [9.223, 9.119, 5.67], [2.683, 10.059, 7.452], [0.941, 3.118, 8.138], [0.116, 9.653, 9.268], [7.877, 8.476, 9.14], [2.395, 0.167, 5.965], [3.182, 4.624, 11.597], [7.234, 1.642, 17.808], [8.362, 2.306, 6.657], [0.369, 0.776, 9.123], [4.749, 7.971, 5.249], [0.517, 7.113, 5.787], [4.431, 6.442, 5.633], [9.008, 9.524, 9.614], [0.293, 8.938, 7.786], [10.031, 3.113, 10.279], [5.069, 9.499, 5.707], [2.351, 9.756, 16.551], [5.989, 1.826, 19.529], [8.461, 0.001, 18.256], [3.304, 8.907, 21.839], [4.422, 7.159, 22.128], [5.786, 0.156, 23.6], [7.274, 3.383, 19.689], [3.303, 5.412, 21.839], [4.419, 0.158, 22.125], [9.816, 7.181, 20.042], [3.336, 6.822, 16.563], [7.085, 8.901, 23.228], [3.304, 1.91, 21.837], [2.4, 4.972, 19.048], [8.554, 5.405, 21.839], [5.831, 1.902, 21.641], [8.229, 0.152, 23.65], [10.096, 9.2, 17.765], [0.502, 5.6, 19.49], [1.836, 8.906, 23.232], [3.496, 3.627, 18.046], [2.98, 3.66, 23.651], [9.543, 4.065, 16.374], [6.696, 3.733, 16.319], [8.229, 3.65, 23.649], [4.419, 3.66, 22.125], [8.234, 7.154, 23.656], [7.082, 1.901, 23.226], [5.704, 9.058, 19.387], [1.948, 6.775, 12.206], [2.077, 2.21, 18.222], [1.834, 1.908, 23.227], [5.427, 5.239, 16.031], [0.538, 3.658, 23.601], [8.556, 8.901, 21.839], [3.436, 6.768, 18.555], [7.36, 6.74, 11.986], [9.673, 7.153, 22.131], [9.669, 3.653, 22.126], [0.585, 8.897, 21.648], [7.084, 5.402, 23.228], [9.77, 0.103, 19.999], [0.503, 8.866, 19.501], [2.986, 7.16, 23.658], [0.509, 1.773, 19.429], [7.715, 5.4, 18.314], [4.521, 0.241, 19.934], [4.677, 2.001, 17.952], [5.832, 8.9, 21.644], [5.792, 7.154, 23.602], [7.706, 8.184, 16.178], [-0.289, 3.699, 19.829], [5.788, 3.656, 23.6], [1.834, 5.408, 23.231], [5.872, 7.343, 16.002], [0.581, 1.902, 21.643], [4.704, 3.62, 19.97], [8.218, 3.493, 17.724], [5.832, 5.403, 21.643], [3.377, 7.995, 14.226], [0.582, 5.402, 21.646], [0.324, 8.608, 13.893], [7.056, 0.095, 19.786], [2.98, 0.159, 23.65], [8.553, 1.901, 21.836], [5.163, -0.363, 17.152], [0.542, 7.153, 23.606], [0.538, 0.158, 23.601], [0.347, 5.964, 17.564], [6.252, 5.157, 19.608], [7.271, 8.635, 18.208], [9.67, 0.152, 22.126], [5.761, 7.541, 13.371], [3.862, 8.706, 18.417], [2.121, 9.081, 12.435], [8.947, 6.66, 15.872], [5.93, 1.433, 15.883], [1.811, 7.345, 19.55], [2.895, 2.774, 13.306], [3.758, 0.399, 12.956], [1.744, -0.013, 19.358], [9.482, 6.967, 13.503], [3.284, 0.357, 18.023], [0.507, 5.691, 14.844], [3.679, 4.215, 16.149], [5.003, 5.556, 14.153], [2.707, 5.807, 14.318], [4.048, 8.702, 15.986], [0.26, 10.008, 15.556], [8.301, 10.152, 16.184], [5.056, 7.068, 19.938], [6.447, 8.616, 9.865], [5.457, 9.686, 14.457]]}, "notes_on_the_results": {"known_limit": "Where our DFT code holds a lanthanide's 4f shell in the core, it uses pslibrary's PAW files with an added f projector. That projector was set by agreement with VASP, so a repeat in VASP isn't wholly independent. "}, "run_times": ["melt and quench of 2 cells with the learned potential PET-MAD, 64 runs (165 atoms): 2,221 to 6,675 s each on 4 vCPUs (AMD EPYC, Intel Xeon).", "r²SCAN relaxation in our DFT code, 128 runs (165 atoms): 161 to 1,222 s each on 16 vCPUs (AMD EPYC, Intel Xeon).", "HSE06 single point in our DFT code, 4 runs (165 atoms): 526 to 1,057 s each on 16 vCPUs (AMD EPYC, Intel Xeon)."]}